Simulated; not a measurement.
{"formula": "La4CoCu2", "space_group": "C2/m", "property": "relaxed structure and formation energy", "method": {"name": "r²SCAN", "program": "dft", "known_error": "On magnetic metals in our tests, it missed measured formation enthalpies by 0.08 eV per atom and volumes by 2% on average. Its competing phases and elements may have used any of our builds. Put on one zero, their energies agreed within 0.13 meV per atom in nine of ten, but about one magnetic run in fifty ended in another state."}, "notes": ["A learned potential took the relaxation's first steps, and DFT finished it. No distortion of lower symmetry was looked for, except any that an order of spins or orbitals brings, so the crystal may be unstable against one.", "The hull is built from a list of measured and predicted phases of these elements, in the same method. Most of those were relaxed by a learned potential and then loosely by DFT, which in a few left the potential's cell as it was.", "In our tests the cohesive energies of 22 transition metals missed by 0.4 eV per atom on average, and a compound carries its elements' errors in proportion.", "The states at the Fermi level are averaged over about 0.1 eV.", "A label such as La1 counts that element's sites, in the structure's order.", "The formation energy is relative to double hcp La, ferromagnetic fcc Co (lower in r²SCAN than its usual form) and fcc Cu.", "Our list of phases has no other structure of this formula, so none was compared.", "r²SCAN puts the magnetic metals Cr, Fe and Co too low in energy beside many of their compounds, so one that has been made can seem unstable, most of all where that element is among its competing phases. In our tests, the formation energies of CoSb, Co₂P, Zr₂Co, HfCo₂, FeGe, FeSi and Cr₃Si lay about 0.1 to 0.2 eV per atom above measured ones, but those of Pt's alloys with Cr or Fe (CrPt₃, FePt, FePt₃ and Fe₃Pt) lay about as far below.", "r²SCAN can give a metal moments that are too large, or that the real one lacks, and can choose the wrong order."], "caution": "Some of these results are doubtful; see the notes after them.", "values": {"formation_energy_eV_per_atom": -0.032, "energy_above_hull_meV_per_atom": 86, "cohesive_energy_eV_per_atom": 4.07, "band_gap_eV": 0.0, "states_at_fermi_level_per_eV_per_atom": 0.89, "unenhanced_sommerfeld_coefficient_mJ_per_K2_per_mol_of_atoms": 2.1, "density_g_per_cm3": 6.44, "volume_Å3_per_atom": 27.32, "magnetic_order": "ferromagnetic", "kind_of_order_is_decided_in_this_method": false, "net_moment_μB_per_formula_unit": 0.23, "dimensions_of_bonding": 3, "is_polar": false, "nearest_neighbours_Å": {"Cu–Cu": 2.59, "La–Co": 2.62}, "neighbours": {"La1": "1 Co at 2.62 Å, 3 Cu (2 at 3.13 and 1 at 3.14 Å) and 9 La at 3.88 to 3.99 Å [1 more Cu at 3.57 Å]", "La2": "2 Co at 2.88 Å, 3 Cu (1 at 2.99 and 2 at 3.09 Å) and 9 La at 3.70 to 4.06 Å", "Co": "6 La (2 at 2.62 and 4 at 2.88 Å) [octahedron, angles 80 to 100°]", "Cu": "2 Cu at 2.59 Å (116° apart) and 6 La at 2.99 to 3.14 Å"}, "shortest_distances_of_other_pairs_Å": {"Co–Cu": 3.73}, "lowest_mixture_of_other_formulas": [{"formula": "LaCu", "space_group": "Pnma", "share_of_atoms": 0.571, "formation_energy_eV_per_atom": -0.162, "structure_is_from": "the Materials Project"}, {"formula": "La4Co", "space_group": "I4_1/amd", "share_of_atoms": 0.238, "formation_energy_eV_per_atom": -0.05, "structure_is_from": "Alexandria"}, {"formula": "LaCo", "space_group": "P6_3/mmc", "share_of_atoms": 0.191, "formation_energy_eV_per_atom": -0.07, "structure_is_from": "our own calculations"}], "energy_above_that_mixture_meV_per_atom": 86}, "structure": {"cell": {"a": 14.185, "b": 4.399, "c": 6.255, "beta": 101.58}, "sites": [["La", "4i", 0.1494, 0, 0.8114], ["La", "4i", 0.4175, 0, 0.73], ["Co", "2a", 0, 0, 0], ["Cu", "4i", 0.237, 0, 0.388]], "relaxed_in": "r²SCAN", "before_relaxation": {"source": "a calculated one from the Alexandria database", "space_group": "C2/m", "cell": {"a": 14.458, "b": 4.272, "c": 6.355, "beta": 100.33}, "sites": [["La", "4i", 0.154, 0, 0.8163], ["La", "4i", 0.4193, 0, 0.7323], ["Co", "2a", 0, 0, 0], ["Cu", "4i", 0.2365, 0, 0.3842]]}}, "notes_on_the_results": {"notes": ["A rougher run with slight opposed spins ended close enough in energy to parallel spins that those may not be the lowest, so the kind of order isn't decided."]}, "run_times": {"relaxation_and_ground_state": ["The learned potential PET-OMat, first guess at the structure, which DFT may not use (7 atoms): 10 s on 4 vCPUs (AMD EPYC).", "r²SCAN single point, 11 runs (7 atoms): from 14 s (192 k-points, light settings) to 52 s (216 k-points, spin-polarised, light settings) on 4 vCPUs (AMD EPYC), summing to 6.7 min.", "r²SCAN single point, 14 runs (spin-polarised): from 12 s (7 atoms, 240 k-points, light settings) to 3.7 min (28 atoms, 50 k-points, light settings) on 16 vCPUs (AMD EPYC), summing to 13 min.", "r²SCAN relaxation, 2 runs (7 atoms, 200 k-points): 24 s (11 steps) and 54 s (spin-polarised, 9 steps) on 16 vCPUs (AMD EPYC).", "r²SCAN single point with band energies, 2 runs (7 atoms, 512 k-points, bands at 314 k-points, spin-polarised): 55 to 66 s each on 16 vCPUs (AMD EPYC).", "Together these used 4.8 vCPU-hours."]}}